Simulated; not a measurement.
{"formula": "HfNbAl2", "space_group": "P4/mmm", "property": "electric field gradients and quadrupole couplings", "method": {"name": "r²SCAN", "program": "dft", "known_error": "In our tests on 74 crystals, 83 quadrupole couplings of various elements lay typically 10% from the measured ones, and within 25% four times in five, though small ones can be far off."}, "notes": ["The gradients are for atoms at rest. Vzz is the tensor's principal value of largest size. A coupling is the size of eQVzz/h, for the isotope's tabulated quadrupole moment Q (Stone, IAEA, INDC(NDS)-0833, 2021).", "Spin–orbit coupling is left out, which can move the gradients at and beside Hf. In our tests it moved some heavy elements' by next to nothing, and Bi's in Bi₂Se₃ by over half."], "caution": "Some of these results are doubtful; see the notes after them.", "structure": {"cell": {"a": 4.11, "c": 4.166}, "sites": [["Hf", "1a", 0, 0, 0], ["Nb", "1c", 0.5, 0.5, 0], ["Al", "2e", 0, 0.5, 0.5]], "relaxed_in": "r²SCAN", "starting_structure": "a calculated one from the Alexandria database"}, "values": {"sites": {"Hf": {"Vzz_1e21_V_per_m2": 13.4, "asymmetry": 0.0, "isotope": "177Hf", "quadrupole_coupling_size_MHz": 1089, "highest_NQR_line_MHz": 233}, "Nb": {"Vzz_1e21_V_per_m2": 4.94, "asymmetry": 0.0, "isotope": "93Nb", "quadrupole_coupling_size_MHz": 38.2, "highest_NQR_line_MHz": 6.36}, "Al": {"Vzz_1e21_V_per_m2": -2.7, "asymmetry": 0.08, "Vzz_axis": "along c", "isotope": "27Al", "quadrupole_coupling_size_MHz": 9.57, "highest_NQR_line_MHz": 2.87}}}, "ground_state": {"method": "r²SCAN", "program": "dft", "energy_above_hull_meV_per_atom": 90, "magnetic_order": "none"}, "notes_on_the_results": {"notes": ["By Löwdin's projections, Al's p orbital along the axis of Vzz holds 0.90 electrons, and the two across it 0.71 each on average. These counts move charge from anions to cations, so they compare only between sites with like neighbours, and to about 0.03 electron. In our tests an imbalance of under 0.2 electron followed the gradient poorly.", "At Hf and Nb, a coarser mesh of k-points may change the gradient by up to a quarter, or by 0.04 × 10²¹ V/m² where it is small."]}, "run_times": {"this_property": ["r²SCAN single point with electric field gradients (4 atoms, 13,718 k-points): 14 s on 16 vCPUs (AMD EPYC).", "r²SCAN single point with electric field gradients (4 atoms, 5,488 k-points): 20 s on 4 vCPUs (AMD EPYC).", "r²SCAN single point (4 atoms, 2,816 k-points): 17 s on 4 vCPUs (AMD EPYC).", "Together these used 6.2 vCPU-minutes."]}}